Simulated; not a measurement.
{"formula": "KMnF3", "space_group": "I4/mcm", "property": "refractive index and optical absorption", "method": {"name": "r²SCAN+U by independent particles, moved to HSE06's gap, without excitons, local fields, phonons or spin–orbit coupling", "program": "dft", "known_error": "We have no test on magnets, and in our tests on 54 other crystals with direct gaps over 1.2 eV, it missed the refractive index measured below the gap by 3% on average."}, "notes": ["In a magnet one shift for all transitions is crude, and those within an ion's own shell, which colour many such crystals, are missing.", "The onsets share the error of HSE06's gap. We have no test on such salts of divalent manganese, and in our tests on ten ionic halides without moments, to which it gave 4 to 6 eV, HSE06 was 1.1 to 2.6 eV narrower than the measured band gap.", "The remaining notes are on the crystal's structure and ground state.", "In our tests on five chlorides and bromides, the gap in r²SCAN with a U was up to 1.5 eV too narrow. We have tested no fluoride, whose gap may be several eV too narrow.", "r²SCAN+U can choose the wrong magnetic order, or give one to a crystal that really has none."], "structure": {"cell": {"a": 5.883, "c": 8.43}, "sites": [["K", "4b", 0, 0.5, 0.25], ["Mn", "4c", 0, 0, 0], ["F", "4a", 0, 0, 0.25], ["F", "8h", 0.2143, 0.7143, 0]], "relaxed_in": "r²SCAN+U (U = 1.7 eV on Mn)", "starting_structure": "a calculated one from the Materials Project"}, "values": {"refractive_index_at_long_wavelengths": 1.47, "electronic_permittivity": 2.17, "refractive_index_at_589_nm": 1.48, "birefringence_at_long_wavelengths": 0.002, "birefringence_at_589_nm": 0.002, "abbe_number": 75, "onset_of_direct_absorption_at_1_per_μm_eV": 6.31, "onset_above_band_gap_eV": 1.1, "onset_of_direct_absorption_at_10_per_μm_eV": 6.86, "direct_absorption_at_589_nm_per_μm": 0, "efficiency_of_an_ideal_solar_cell_0.5_μm_thick_by_direct_absorption_percent": 0.0}, "measured": ["Measured on KMnF3 (cubic perovskite, Pm-3m): electronic permittivity 2.1.", "Measured on KMnF3 (cubic, Pm-3m): electronic permittivity 2.1 (300 K, infrared reflection).", "Measured on KMnF3 (cubic, Pm-3m): refractive index 1.4464 (at 605 nm, 298 K).", "Measured on KMnF3 (cubic, Pm-3m): refractive index 1.4458 (at 629 nm, 298 K).", "Measured on KMnF3 (Pm-3m): refractive index 1.447 (at 589 nm)."], "ground_state": {"method": "r²SCAN+U", "program": "dft", "energy_above_hull_meV_per_atom": 0, "magnetic_order": "antiferromagnetic"}, "notes_on_the_results": {"notes": ["Every transition is moved up by 1.05 eV, which makes the least direct gap 5.30 eV, as in HSE06. The band gap in HSE06 is 5.20 eV, and without phonons nothing is absorbed between the two.", "The transition across r²SCAN+U's least direct gap, at Γ, is forbidden or nearly so: its Kane energy 2|p|²/m is under 0.01 eV. No transition at that point up to 3.0 eV higher has a mean Kane energy of 1 eV.", "Direct absorption that is under 1 per μm, but can still matter in a thick piece, begins at the least direct gap of 5.30 eV.", "Some polarisation reaches 1 per μm at 6.24 eV, and at 6.34 eV all of them do, a spread of 0.10 eV. By axis, it is first reached at 6.34 eV across c and 6.24 eV along c.", "Up to 12 eV, the mean ε₂, smoothed by 0.1 eV, has peaks of 0.28 at 6.9 eV, 2.1 at 7.9 eV and 2.2 at 10.4 eV.", "The remaining notes are on the crystal's structure and ground state.", "The crystal's relaxation began in space group P4/mbm with 20 atoms in the primitive cell, and ended within 0.03 Å of the higher symmetry of space group I4/mcm."]}, "run_times": {"this_property": ["HSE06 single point with band energies (10 atoms, 75 k-points, bands at 4 k-points, spin-polarised): 24 s on 16 vCPUs (AMD EPYC).", "r²SCAN+U single point with independent-particle optics (10 atoms, 7×7×7 k-mesh, 87 bands, k·p interpolation between the k-points, spin-polarised): 77 s on 4 vCPUs (AMD EPYC).", "r²SCAN+U single point with independent-particle optics (10 atoms, 7×7×7 k-mesh, 1 k-point for the optics, 29 empty bands, spin-polarised): 43 s on 4 vCPUs (AMD EPYC).", "Together these used 14 vCPU-minutes."]}}